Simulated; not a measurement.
{"material": "amorphous SiO₂/largely crystalline HfO₂ with an oxide layer of 75% Sr and 25% Tc", "family": "dipole layers between amorphous silica and largely crystalline hafnia", "design": {"dopant": "Tc", "codopant": "Sr", "share": 75}, "added_cations_1e14_per_cm2": {"Sr": 5.44, "Tc": 1.81}, "method": "Learned potentials made this structure. NEP89 quenched the two films, and PET-MAD relaxed them, and then, with every mass set to 25 u, melted the middle of the stack at 5000 K, held it at 3200 K for 4.5 ps, cooled it to 1400 K in 9 ps and then to 100 K, and relaxed it. r²SCAN at 500 eV (PAW, Γ point, dipole correction) then relaxed it for up to 12 steps, towards 0.12 eV/Å. Atoms tagged 0 stayed where the potentials put them, and those tagged 2 moved as one body. The undoped stacks' and crystalline oxides' values were calculated beforehand in the DFT code, with the same PAW files. A threshold shift is the vacuum step of a blank, which is the same stack with a layer of HfO₂, less this stack's. In trials with Tc alone, no chain of bonds joined the silica to the hafnia in 8 of 11 cells. The shift of such a cell is that of two separate faces with the oxide between them, and not of a bonded gate stack.", "check_against_measurements": "This method missed its check: for six elements, differences between mean shifts were 0.32 V off, where 0.25 was allowed and predicting no change gives 0.44. That supports a large change's direction, and not its size. The other quantities are unchecked. Measured with Sr alone, in other stacks: the most negative of five caps of unknown dose (Kirsch et al., Applied Physics Letters, 2008), whose shifts were 0.25 to 0.6 V in size (Sivasubramani et al., VLSI Symposium 2007). No measured shift was compared for Tc.", "limits": "There is no silicon channel, gate metal or fixed charge, and the layer was put at the interface by hand. The potentials have no explicit long-range electrostatics. PET-MAD's energies favour large dipoles more than r²SCAN's do, so it probably exaggerates differences between layers. The slab's free faces can set its gap. The melt's height is fixed by an assumed volume for each oxide, which the added thickness mostly repeats.", "note": "This is one small glass. Its step scatters from glass to glass by 0.6 to 1.2 V, depending on the layer, so only the mean of many is a prediction. A state's shares are as the DFT code divides it among the atoms, and another division would give other shares.", "zero_of_the_shifts": "The blank only adds HfO₂ to HfO₂, which should shift nothing, yet its vacuum step lies 0.26 ± 0.05 V from that of the stack with no layer, for an unknown cause. So the zero of these shifts is unsure by about that much, and those from the blank were mostly more negative than the measured ones.", "threshold_shift_of_all_cells_V": {"mean": -0.883, "standard_error": 0.09, "cells": 110, "mean_from_the_stack_with_no_layer": -0.602}, "left_out_of_the_mean_because": "the gap was under 0.2 eV", "r2SCAN": {"vacuum_step_hafnia_less_silica_eV": 1.209, "slab_gap_eV": 0.086, "highest_filled_state_shares": {"O": 0.94, "Si": 0.0, "Hf": 0.04, "Sr": 0.0, "Tc": 0.01}, "lowest_empty_state_shares": {"O": 0.48, "Si": 0.0, "Hf": 0.02, "Sr": 0.01, "Tc": 0.49}, "threshold_shift_V": -3.212, "largest_force_left_eV_per_angstrom": 0.082, "dopants": {"Sr": {"effective_coordination_number": 5.97, "oxygen_bond_angstrom": 2.523, "share_of_its_oxygens_on_Si": 0.41, "share_of_its_oxygens_on_Hf": 0.56}, "Tc": {"effective_coordination_number": 4.11, "oxygen_bond_angstrom": 1.762, "share_of_its_oxygens_on_Si": 0.3, "share_of_its_oxygens_on_Hf": 0.3}}, "Si_O_Si_bridges": 44, "oxygens_on_one_Si": 8, "O_O_bonds": 0}, "structure_from_the_learned_potentials": {"cell_angstrom": [10.5, 10.5, 31.0], "elements": "O O Si O Si Si Si O O O O Si O O O O O O O Si O Si O Si O Si Si O O Si O Si O O O O O Si O O Si O Si Si O O Si O O O O Si Si O O O Si O Si O O O O O O O O Si O Si Si O Hf O O Hf O Hf O O Hf O Hf O O O O O Hf Hf O O Hf O O O O Hf O O Hf O O O O O O O Hf Hf O O O O Hf O Hf O Hf Hf O O Hf Hf Hf O O Hf O O Hf O Hf O O O O Hf O Hf O O O O O Sr O O O O Sr O Tc Sr O O O Tc O Sr O O Sr Sr O", "tags": "011100011011011010010101011011011011110001000101111110110001100010011101221111111222212112211211212112111122122121222221122211212222211122112121111111111111111111111", "positions_angstrom": [[1.367, 3.552, 9.451], [10.012, 4.895, 12.185], [6.969, 4.785, 9.872], [6.106, 1.246, 11.109], [2.68, 0.043, 7.656], [1.785, 3.06, 7.955], [7.221, 2.867, 6.34], [4.559, 9.152, 13.598], [1.245, 2.602, 12.026], [1.906, 1.447, 7.888], [6.361, 9.106, 11.778], [5.024, 8.276, 12.304], [5.672, 4.278, 9.043], [3.652, 0.483, 15.463], [5.497, 6.771, 12.957], [3.459, 10.0, 9.002], [5.353, 3.754, 12.384], [0.466, 3.497, 7.03], [2.461, 7.602, 8.982], [1.229, 4.58, 16.007], [6.526, 1.433, 5.938], [10.332, 7.803, 13.484], [8.234, 2.994, 7.692], [7.034, 10.358, 10.902], [9.153, 5.465, 6.962], [6.075, 5.247, 12.435], [0.118, 1.657, 12.655], [6.089, 9.77, 7.173], [8.618, 10.458, 11.245], [4.599, 0.21, 14.256], [8.081, 5.749, 9.28], [10.086, 9.662, 11.094], [0.442, 0.308, 11.821], [5.876, 3.805, 6.553], [2.757, 4.35, 16.51], [0.383, 9.094, 14.321], [6.235, 5.755, 10.93], [2.135, 3.407, 10.948], [10.291, 7.312, 8.275], [7.688, 7.738, 7.75], [4.943, 3.433, 7.863], [0.28, 1.258, 14.213], [8.811, 6.591, 8.083], [9.366, 3.856, 6.81], [3.839, 0.305, 6.508], [3.9, 8.26, 11.147], [5.399, 0.698, 6.905], [3.617, 2.664, 10.854], [9.138, 7.132, 14.306], [4.809, 5.656, 17.69], [1.071, 6.799, 13.159], [0.989, 5.214, 12.874], [8.686, 3.961, 12.126], [5.242, 8.067, 8.962], [7.872, 3.72, 10.732], [1.05, 4.47, 14.334], [3.756, 8.474, 9.534], [8.5, 3.417, 5.42], [6.584, 8.789, 8.34], [4.415, 1.31, 13.042], [2.145, 4.849, 11.749], [1.533, 9.385, 7.359], [3.312, 3.668, 7.653], [7.314, 9.8, 9.389], [6.212, 0.242, 14.734], [0.505, 9.265, 9.752], [5.182, 1.82, 8.095], [10.291, 10.428, 15.017], [9.187, 2.484, 12.596], [4.912, 2.239, 11.822], [1.046, 8.33, 8.538], [9.862, 8.341, 11.998], [8.468, 9.677, 24.045], [4.97, 0.612, 25.573], [8.582, 1.752, 21.846], [6.565, 6.899, 17.699], [1.477, 9.494, 21.945], [4.924, 5.384, 20.295], [10.278, 9.727, 19.887], [4.971, 3.878, 21.883], [10.183, 3.038, 21.369], [10.215, 5.545, 23.764], [1.463, 4.426, 24.049], [3.218, 0.289, 23.761], [3.216, 5.536, 23.755], [3.574, 6.744, 19.775], [10.218, 0.294, 23.753], [8.641, 10.349, 15.041], [10.47, 1.678, 17.74], [6.717, 7.012, 25.146], [1.465, 0.611, 25.574], [1.696, 1.264, 18.447], [1.738, 0.185, 20.27], [1.463, 3.053, 25.524], [3.399, 4.045, 19.804], [1.414, 4.191, 21.924], [4.962, 3.054, 25.528], [8.513, 5.6, 20.038], [3.215, 3.01, 23.567], [9.946, 7.065, 19.587], [6.889, 2.958, 21.437], [8.464, 5.864, 25.58], [9.686, 1.807, 19.547], [6.764, 4.331, 19.948], [1.433, 7.026, 21.41], [2.983, 9.232, 19.785], [10.216, 8.268, 23.567], [6.716, 8.266, 23.563], [6.706, 8.092, 21.443], [10.217, 7.015, 25.152], [4.967, 5.863, 25.569], [3.527, 1.278, 20.506], [10.218, 3.018, 23.566], [6.697, 1.445, 20.184], [3.217, 7.009, 25.142], [3.217, 8.262, 23.559], [10.218, 1.761, 25.147], [6.718, 0.293, 23.756], [6.718, 1.759, 25.151], [3.017, 2.948, 21.424], [7.686, 2.516, 15.672], [8.468, 0.611, 25.573], [1.466, 9.676, 24.045], [3.217, 1.759, 25.152], [10.264, 8.114, 21.341], [8.466, 4.287, 21.887], [8.466, 8.306, 25.519], [3.242, 7.959, 21.364], [4.966, 8.304, 25.517], [8.469, 3.053, 25.521], [4.966, 4.421, 24.049], [6.718, 5.541, 23.757], [8.467, 4.428, 24.051], [10.035, 4.343, 19.819], [3.668, 6.223, 14.927], [5.034, 3.665, 15.43], [1.469, 8.305, 25.518], [4.968, 9.675, 24.045], [7.207, 9.283, 19.822], [8.429, 0.321, 20.399], [1.469, 5.864, 25.575], [8.446, 0.663, 17.516], [6.712, 3.014, 23.57], [5.04, 6.709, 21.824], [7.139, 8.559, 16.906], [9.635, 8.412, 17.7], [0.504, 5.872, 16.586], [6.466, 6.828, 19.703], [6.285, 6.075, 15.701], [8.49, 9.488, 21.967], [7.107, 8.354, 14.535], [5.896, 1.057, 17.161], [7.315, 0.944, 16.16], [3.543, 2.138, 17.164], [8.448, 6.938, 21.585], [5.026, 9.314, 21.817], [0.25, 0.012, 16.552], [4.593, 5.239, 15.924], [1.243, 1.755, 21.447], [8.775, 5.089, 15.632], [7.559, 4.797, 13.078], [8.213, 5.926, 17.85], [5.102, 10.349, 19.463], [1.51, 5.655, 19.28], [0.356, 3.268, 16.586]]}, "structure_after_r2SCAN": {"cell_angstrom": [10.5, 10.5, 31.0], "elements": "O O Si O Si Si Si O O O O Si O O O O O O O Si O Si O Si O Si Si O O Si O Si O O O O O Si O O Si O Si Si O O Si O O O O Si Si O O O Si O Si O O O O O O O O Si O Si Si O Hf O O Hf O Hf O O Hf O Hf O O O O O Hf Hf O O Hf O O O O Hf O O Hf O O O O O O O Hf Hf O O O O Hf O Hf O Hf Hf O O Hf Hf Hf O O Hf O O Hf O Hf O O O O Hf O Hf O O O O O Sr O O O O Sr O Tc Sr O O O Tc O Sr O O Sr Sr O", "tags": "011100011011011010010101011011011011110001000101111110110001100010011101221111111222212112211211212112111122122121222221122211212222211122112121111111111111111111111", "positions_angstrom": [[1.367, 3.552, 9.451], [10.09, 4.912, 12.08], [6.979, 4.768, 9.865], [6.14, 1.288, 11.086], [2.68, 0.043, 7.656], [1.785, 3.06, 7.955], [7.221, 2.867, 6.34], [4.573, 9.186, 13.598], [1.34, 2.617, 11.998], [1.906, 1.447, 7.888], [6.356, 9.153, 11.751], [5.028, 8.324, 12.307], [5.672, 4.278, 9.043], [3.872, 0.555, 15.547], [5.584, 6.833, 12.898], [3.459, 10.0, 9.002], [5.399, 3.775, 12.402], [0.466, 3.497, 7.03], [2.461, 7.602, 8.982], [1.42, 4.57, 15.862], [6.526, 1.433, 5.938], [10.453, 7.798, 13.393], [8.234, 2.994, 7.692], [7.041, 10.394, 10.894], [9.153, 5.465, 6.962], [6.117, 5.277, 12.428], [0.197, 1.688, 12.617], [6.089, 9.77, 7.173], [8.624, 10.49, 11.223], [4.699, 0.246, 14.268], [8.081, 5.749, 9.28], [10.08, 9.692, 11.077], [0.459, 0.349, 11.749], [5.876, 3.805, 6.553], [2.951, 4.292, 16.348], [0.576, 9.09, 14.155], [6.239, 5.737, 10.906], [2.208, 3.41, 10.909], [10.291, 7.312, 8.275], [7.688, 7.738, 7.75], [4.943, 3.433, 7.863], [0.407, 1.263, 14.153], [8.811, 6.591, 8.083], [9.366, 3.856, 6.81], [3.839, 0.305, 6.508], [3.9, 8.29, 11.144], [5.399, 0.698, 6.905], [3.69, 2.68, 10.812], [9.324, 7.115, 14.288], [4.934, 5.689, 17.428], [1.176, 6.824, 12.972], [1.085, 5.234, 12.748], [8.756, 3.984, 12.059], [5.242, 8.067, 8.962], [7.915, 3.705, 10.685], [1.184, 4.487, 14.188], [3.756, 8.474, 9.534], [8.5, 3.417, 5.42], [6.584, 8.789, 8.34], [4.444, 1.321, 13.028], [2.234, 4.873, 11.628], [1.533, 9.385, 7.359], [3.312, 3.668, 7.653], [7.314, 9.8, 9.389], [6.356, 0.259, 14.546], [0.505, 9.265, 9.752], [5.182, 1.82, 8.095], [10.434, 10.381, 14.882], [9.273, 2.526, 12.567], [4.952, 2.262, 11.833], [1.046, 8.33, 8.538], [9.836, 8.364, 11.968], [8.792, 9.508, 23.735], [5.294, 0.443, 25.262], [8.874, 1.552, 21.551], [6.752, 6.86, 17.455], [1.807, 9.332, 21.619], [5.246, 5.219, 20.079], [10.584, 9.508, 19.578], [5.285, 3.673, 21.566], [10.49, 2.825, 21.084], [10.539, 5.376, 23.453], [1.787, 4.257, 23.739], [3.542, 0.12, 23.45], [3.54, 5.367, 23.444], [3.875, 6.554, 19.556], [10.542, 0.125, 23.442], [8.793, 10.318, 14.814], [10.684, 1.632, 17.493], [7.041, 6.843, 24.835], [1.789, 0.442, 25.263], [1.888, 1.2, 18.153], [1.99, -0.005, 19.926], [1.787, 2.884, 25.213], [3.75, 3.845, 19.479], [1.747, 4.003, 21.539], [5.286, 2.885, 25.217], [8.808, 5.412, 19.748], [3.539, 2.841, 23.257], [10.283, 6.827, 19.33], [7.206, 2.764, 21.13], [8.788, 5.696, 25.269], [9.987, 1.582, 19.303], [7.053, 4.143, 19.608], [1.742, 6.867, 21.178], [3.252, 9.055, 19.462], [10.54, 8.099, 23.256], [7.04, 8.097, 23.252], [7.01, 7.906, 21.169], [10.541, 6.846, 24.841], [5.291, 5.694, 25.258], [3.81, 1.164, 19.99], [10.542, 2.849, 23.255], [6.992, 1.248, 19.868], [3.541, 6.84, 24.832], [3.541, 8.093, 23.248], [10.542, 1.592, 24.837], [7.042, 0.124, 23.445], [7.042, 1.59, 24.84], [3.335, 2.736, 21.129], [7.889, 2.477, 15.467], [8.792, 0.442, 25.263], [1.79, 9.507, 23.734], [3.541, 1.59, 24.841], [10.56, 7.934, 21.067], [8.778, 4.1, 21.546], [8.79, 8.137, 25.208], [3.539, 7.828, 21.098], [5.29, 8.135, 25.206], [8.793, 2.884, 25.21], [5.29, 4.252, 23.738], [7.042, 5.372, 23.447], [8.791, 4.259, 23.74], [10.284, 4.098, 19.47], [3.925, 5.777, 14.478], [5.286, 3.456, 15.506], [1.793, 8.136, 25.207], [5.292, 9.506, 23.734], [7.516, 9.066, 19.514], [8.721, 0.106, 20.107], [1.793, 5.695, 25.264], [8.628, 0.645, 17.29], [7.036, 2.845, 23.259], [5.363, 6.529, 21.585], [7.102, 8.566, 16.654], [10.158, 8.012, 17.358], [0.782, 5.924, 16.402], [6.724, 6.644, 19.429], [6.424, 5.932, 15.458], [8.808, 9.289, 21.653], [7.279, 8.372, 14.329], [6.112, 1.059, 16.988], [7.489, 0.911, 15.979], [3.894, 2.235, 17.521], [8.741, 6.742, 21.281], [5.33, 9.148, 21.477], [0.379, -0.11, 16.408], [4.788, 5.064, 15.746], [1.576, 1.547, 21.158], [8.984, 4.935, 15.45], [7.639, 4.835, 12.995], [8.454, 5.954, 17.519], [5.405, 10.096, 19.135], [1.812, 5.426, 19.2], [0.473, 3.32, 16.4]]}, "run_times": ["melt and quench of 2 cells with the learned potential PET-MAD, 64 runs (165 atoms): 2,570 to 5,866 s each on 4 vCPUs (AMD EPYC, Intel Xeon).", "r²SCAN relaxation, 127 runs (165 atoms): 171 to 1,228 s each on 16 vCPUs (AMD EPYC, Intel Xeon).", "HSE06 single point, 4 runs (165 atoms): 699 to 2,235 s each on 16 vCPUs (AMD EPYC, Intel Xeon)."]}